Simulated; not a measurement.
{"formula": "FeTi4(PO4)6", "space_group": "P-1", "property": "magnetic ground state among collinear orders", "method": {"name": "r²SCAN+U (U = 2.5 eV on Fe and 1.4 eV on Ti)", "program": "dft", "known_error": "On oxides and halides with a U in our tests, it told rightly whether a magnet has a net moment or is an antiferromagnet in 158 of 184, missed measured ordered moments by 0.3 μB on average, and gave an order to 10 of 11 that really have none. Its competing phases and elements may have used one too. Put on one zero, their energies agreed within 0.13 meV per atom in nine of ten, but about one magnetic run in fifty ended in another state."}, "notes": ["The moments are spins alone, and a site's is that within a sphere whose radius is about 0.4 of its atom's shortest bond.", "The crystal's structure is within 0.1 Å of space group R-3.", "In our tests on oxides, the gap in r²SCAN with a U missed measured ones by 0.5 eV on average, and was about as often too wide as too narrow.", "With a U, an order of the d orbitals can distort a crystal far more than it really does."], "caution": "Some of these results are doubtful; see the notes after them.", "structure": {"cell": {"a": 8.478, "b": 8.512, "c": 8.514, "alpha": 60.6, "beta": 60.71, "gamma": 60.7}, "sites": [["Fe", "1a", 0, 0, 0], ["Ti", "2i", 0.1448, 0.146, 0.1466], ["Ti", "2i", 0.3673, 0.3676, 0.3679], ["P", "2i", 0.0315, 0.7528, 0.4555], ["P", "2i", 0.2469, 0.5437, 0.9687], ["P", "2i", 0.4547, 0.0302, 0.7532], ["O", "2i", 0.0109, 0.1837, 0.3823], ["O", "2i", 0.0508, 0.9202, 0.2642], ["O", "2i", 0.0824, 0.7373, 0.9459], ["O", "2i", 0.1325, 0.301, 0.506], ["O", "2i", 0.1821, 0.383, 0.0091], ["O", "2i", 0.2219, 0.591, 0.4419], ["O", "2i", 0.2604, 0.0499, 0.9186], ["O", "2i", 0.2994, 0.5036, 0.1338], ["O", "2i", 0.3844, 0.0118, 0.1806], ["O", "2i", 0.4104, 0.5562, 0.7797], ["O", "2i", 0.4422, 0.2204, 0.5913], ["O", "2i", 0.4948, 0.867, 0.6986]], "relaxed_in": "r²SCAN+U (U = 2.5 eV on Fe and 1.4 eV on Ti)", "starting_structure": "a calculated one from the Materials Project"}, "values": {"magnetic_order": "ferromagnetic", "kind_of_order_is_decided_in_this_method": false, "net_moment_μB_per_formula_unit": 4.0, "magnetisation_T": 0.11, "site_moments_μB": {"Fe": 3.56}, "list_of_orders": [{"order": "spins opposed in all of the Fe–Fe pairs at 8.48 Å and all at 8.51 Å", "energy_meV_per_magnetic_atom": -0.1}, {"order": "spins opposed in all of the Fe–Fe pairs at 8.48 Å and half at 8.51 Å", "energy_meV_per_magnetic_atom": -0.1}, {"order": "spins opposed in none of the Fe–Fe pairs at 8.48 Å and all at 8.51 Å", "energy_meV_per_magnetic_atom": -0.1}, {"order": "spins opposed in all of the Fe–Fe pairs at 8.48 Å and none at 8.51 Å", "energy_meV_per_magnetic_atom": 0.0}, {"order": "parallel spins", "energy_meV_per_magnetic_atom": 0}]}, "ground_state": {"method": "r²SCAN+U", "program": "dft", "energy_above_hull_meV_per_atom": 0}, "notes_on_the_results": {"notes": ["By their coarse meshes of k-points, the list's energies can be several meV off.", "The crystal's relaxation began in space group R-3 with 35 atoms in the primitive cell, and didn't keep that symmetry.", "The magnetic order is undecided, since the lowest states are too close to rank with confidence. One of them has opposed spins and no net moment, and the values are for another. The spins lie 8.5 Å or more apart and hardly couple, so they would be paramagnetic at all but the lowest temperatures.", "No state is clearly lower than this one, of those found from nine collinear starts. The list's distances and energies, per Fe, are from rougher runs with fewer k-points, on the structure relaxed from parallel spins. With the full k-points, and relaxed only where that promised a gain, the best other state lies 0.1 meV per Fe lower. That is so slight that parallel spins are shown by convention. The list leaves out further states, from 0.0 up.", "The electrons with a U may settle in several states, and this is the lowest that a search found in this cell. The orbitals with a U have less symmetry than the starting structure, and the atoms were free to follow."]}}